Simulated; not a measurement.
{"formula": "HgCd3Te4", "space_group": "P-43m", "property": "effective masses", "method": {"name": "r²SCAN+rVV10 without spin–orbit coupling or phonons, as the bare bands' conductivity masses, averaged over each edge's carriers at 300 K", "program": "The DFT code and BoltzTraP2 26.3.1", "known_error": "In our tests against HSE06 with spin–orbit coupling, r²SCAN's mean masses were 8% off for the electrons of 12 semiconductors and 13% off for the holes of nine, which were mostly too light."}, "notes": ["The distance to the next band is the least at one k-point, among the states within 0.1 eV of the edge.", "Spin–orbit coupling on its heavy atoms can change the masses markedly.", "Spin–orbit coupling splits a degenerate valence top, and in our tests on nine cubic crystals made the holes' density-of-states mass 1.8 times lighter.", "The remaining notes are on the crystal's structure and ground state.", "The ground state's two gaps alone don't show whether spin–orbit coupling has inverted the bands.", "Without spin–orbit coupling, a narrow gap in r²SCAN+rVV10 of a compound of Sb, Te, Hg or Tl can be too wide as well as too narrow.", "With spin–orbit coupling a gap in r²SCAN+rVV10 is usually too narrow, unless the bands are inverted, so it needn't be nearer the real one than the gap without."], "structure": {"cell": {"a": 6.519}, "sites": [["Hg", "1a", 0, 0, 0], ["Cd", "3c", 0, 0.5, 0.5], ["Te", "4e", 0.2506, 0.2506, 0.2506]], "relaxed_in": "r²SCAN+rVV10", "starting_structure": "an ordered model of a disordered alloy, made by putting other elements into a structure from the Materials Project or the Crystallography Open Database and relaxing it with the learned potential PET-OMat"}, "values": {"electron_mass_mₑ": 0.071, "electron_density_of_states_mass_mₑ": 0.065, "effective_density_of_conduction_states_at_300_K_per_cm3": 4.2e+17, "conduction_bottom_at": "Γ", "distance_to_the_next_conduction_band_eV": 1.56, "hole_mass_mₑ": 0.55, "hole_density_of_states_mass_mₑ": 1.6, "effective_density_of_valence_states_at_300_K_per_cm3": 5e+19, "valence_top_at": "Γ", "distance_to_the_next_valence_band_eV": 0.0}, "ground_state": {"method": "r²SCAN+rVV10", "program": "dft", "energy_above_hull_meV_per_atom": 4, "magnetic_order": "none"}, "notes_on_the_results": {"notes": ["Three bands meet at the valence top."]}, "run_times": {"this_property": ["r²SCAN+rVV10 single point with band energies (8 atoms, 5×5×5 k-mesh, bands at 19 k-points): 9 s on 4 vCPUs (AMD EPYC).", "r²SCAN+rVV10 single point with band energies, 5 runs (8 atoms, 5×5×5 k-mesh): from 10 s (bands at 81 k-points) to 20 s (bands at 225 k-points) on 16 vCPUs, summing to 75 s.", "BoltzTraP2, band interpolation and Boltzmann transport (8 atoms, 4 bands, 427 irreducible k-points): 14 s on 4 vCPUs (AMD EPYC).", "Together these used 22 vCPU-minutes."]}}